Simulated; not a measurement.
{"property": "XPS core-level shifts at a defect", "host": "rock-salt MgO", "formula": "MgO", "space_group": "Fm-3m", "defect": "Ge on a site of Mg", "symbol": "Ge_Mg(0)", "charge": 0, "series": ["Core-level shifts of Ge in rock-salt MgO", "Core-level shifts of the host's atoms around a guest on a site of Mg in rock-salt MgO"], "method": "Every value is calculated by DFT, and not measured, in the plane-wave PAW program VASP 6.6.1. The cell has 160 sites, on a lattice from r²SCAN in our DFT code, with one mean-value k-point, a cutoff of 410 eV, a finer grid for the density than usual and the PAW files Ge_d_GW, Mg_GW and O. The start is the lowest state of this charge in an earlier search of many sites, shapes and spins, in r²SCAN and HSE06. Its relaxation is in the meta-GGA r²SCAN, as a closed shell. That state's bonds, charges and core levels are used to choose at most three atoms, within 5.5 Å of the defect. On that structure, r²SCAN, the screened hybrid HSE06 and the GGA PBEsol give each one's binding energy as the difference of two total energies (ΔSCF), without and with a whole core hole. Its electron leaves the cell, the valence electrons relax, and the atoms and the other core electrons are held. The hole has no spin, and there is no spin–orbit coupling. Such an energy holds a constant of the PAW file, so only its shift is given, from a reference in the same supercell. Our own code aligns each cell with the perfect one by its far atoms' core levels, and takes out the potential of a charged defect's images, as Kumagai and Oba's point charges (Phys. Rev. B 89, 195205) in the crystal's calculated static permittivity. Bader charges are from critic2, with the smooth valence density summed in the whole density's basins, so they can differ from all-electron ones. The warm-ups start from neutral atoms' density, which in a charged cell draws a harmless warning from VASP's mixer (BRMIX).", "definitions": "A positive shift is to a higher binding energy. It's that between two peaks of one sample, with one Fermi level, in the limit of few defects. A defect that moves the Fermi level also moves all the peaks together, which isn't counted. A charged defect's own potential is counted, with no screening by free carriers or by a nearby defect of the other sign. The initial-state part is from the Kohn–Sham core level in the ground state, and the screening part is the rest, which is negative where the electrons screen the hole better than at the reference. The final state is the one that an SCF with a closed shell reached, and there are no satellites, widths or intensities. Few atoms lie beside a dilute defect, so a shift doesn't show that its peak could be seen. A small v is a vacancy.", "lab_check": "This method missed its lab check, whose mark was a mean miss of 25%. On 36 shifts of a host's atom with one or two known bonds changed, r²SCAN's mean miss was 0.63 eV, or 56% of the measured shifts' mean size (59% in HSE06 and 52% in PBEsol). Of the 34 that were measured at 0.3 eV or more, it gave 33 the right sign and 1 almost no shift, but it gave the smaller shift of Si–H in silicon the wrong sign. All are lines of O, C, Si, Ge or As, so no metal's line was checked, and none was measured at a lone defect in a bulk crystal. They are of the same bond at a surface, at an interface or in a film, where its strain, screening and charge differ. Our shift was too large in 13 of the 14 where our defect was charged (mostly O–H), and too small in 15 of the 22 where it was neutral. On 6 shifts between two forms of a guest, mostly in heavily doped or implanted samples, r²SCAN's mean miss was 2.55 eV (89%), with every sign right. Most of that miss is from two shifts in SiO₂ between forms of opposite charge, which it made about 2.5 times too large.", "known_error": "In our tests in r²SCAN, a cell about twice as large moved 35 shifts at 16 charged defects by a mean 0.02 eV (1.5% of their mean size) and at most 0.08, and 12 shifts at 6 neutral ones by a mean 0.04 eV (6%) and at most 0.15, at a deep defect in silicon. A cutoff of 600 eV with harder PAW files for the light elements moved 20 shifts by a mean 0.01 eV (0.7%). Like atoms' core levels in the perfect cells differ by up to 0.04 eV, and mostly by under 0.01, so a shift of under 0.1 eV means little. Searching 47 defects again, with three times the random moves, found a state that was over 0.1 eV lower at 5 of their 154 stable charges (3%), all in oxides.", "notes": ["In our test on one pair of gas molecules, the frozen core of this PAW file for Mg made the Mg 2p shift 13% larger than all-electron ΔSCF's in PySCF."], "lines": [{"line": "Ge 2p", "atom": "Ge1", "which": "the defect's own Ge", "neighbours_in_r²SCAN": "6 O at 2.23 to 2.24 Å", "Bader_charge_in_r²SCAN_e": 1.22, "against": "the line of Ge_Mg(+2) in the same crystal", "shift_eV": {"r²SCAN": -2.56, "HSE06": -2.45, "PBEsol": -2.37}, "agreement_between_methods": "The three methods agree on the sign. They span 0.19 eV, or 8% of their mean size.", "parts_in_r²SCAN_eV": {"initial_state": -2.39, "screening": -0.17}, "alignment_and_images_included_in_r²SCAN_eV": -0.7, "reference_sites_in_r²SCAN": [{"neighbours": "6 O at 1.94 Å", "Bader_charge_e": 2.44}]}, {"line": "O 1s", "atom": "O2", "which": "the O whose bonds the defect changes most, or one of several such, which is on or near a site of its own, 2.2 Å from the nearest part of the defect", "neighbours_in_r²SCAN": "5 Mg at 2.02 to 2.13 Å and 1 Ge at 2.23 Å", "Bader_charge_in_r²SCAN_e": -1.6, "against": "the line of O in the perfect crystal", "shift_eV": {"r²SCAN": -0.38, "HSE06": -0.35, "PBEsol": -0.32}, "agreement_between_methods": "The three methods agree on the sign. They span 0.06 eV, or 17% of their mean size.", "parts_in_r²SCAN_eV": {"initial_state": 0.14, "screening": -0.52}, "alignment_and_images_included_in_r²SCAN_eV": 0.03, "reference_sites_in_r²SCAN": [{"neighbours": "6 Mg at 2.10 Å", "Bader_charge_e": -1.67}]}, {"line": "Mg 2p", "atom": "Mg22", "which": "of the Mg at and around the defect, the one with the largest initial-state shift, which is on or near a site of its own, 4.3 Å from the nearest part of the defect", "neighbours_in_r²SCAN": "6 O at 2.01 to 2.11 Å", "Bader_charge_in_r²SCAN_e": 1.67, "against": "the line of Mg in the perfect crystal", "shift_eV": {"r²SCAN": -0.24, "HSE06": -0.24, "PBEsol": -0.22}, "agreement_between_methods": "The three methods agree on the sign. They span 0.02 eV, or 9% of their mean size.", "parts_in_r²SCAN_eV": {"initial_state": -0.15, "screening": -0.09}, "alignment_and_images_included_in_r²SCAN_eV": 0.03, "reference_sites_in_r²SCAN": [{"neighbours": "6 O at 2.10 Å", "Bader_charge_e": 1.67}]}], "structure_in_r²SCAN": {"shape": "One Ge lies on a 6-fold site of Mg, with 6 O at 2.23 to 2.24 Å.", "largest_force_eV_per_Å": 0.02, "triplet_above_the_closed_shell_at_this_structure_and_k_point_eV": 3.64, "nearest_and_most_shifted_atoms": {"columns": "atom, x, y and z (Å from the defect's middle), Bader charge (e), and initial-state shift (eV; Ge 2p, Mg 2p and O 1s) from its own site in the perfect crystal, or for one of the defect's own atoms from its reference", "rows": ["Ge1 0.000 0.000 0.000 +1.22 -2.39", "O2 -0.001 -0.001 -2.226 -1.60 +0.14", "O3 2.230 -0.001 0.003 -1.60 +0.13", "O4 -0.001 2.232 0.002 -1.60 +0.13", "O5 -2.238 -0.001 0.003 -1.60 +0.11", "O6 -0.001 -2.239 0.003 -1.60 +0.11", "O7 -0.002 -0.001 2.242 -1.60 +0.10", "Mg8 2.121 -0.001 -2.115 +1.68 +0.10", "Mg9 -0.002 2.122 -2.117 +1.68 +0.10", "Mg10 -2.123 -0.001 -2.116 +1.68 +0.10", "Mg11 -0.002 -2.125 -2.115 +1.68 +0.10", "Mg12 2.120 2.121 0.004 +1.68 +0.10", "Mg13 2.118 -2.124 0.005 +1.68 +0.10", "Mg14 2.115 -0.001 2.126 +1.68 +0.10", "Mg15 -2.123 2.119 0.004 +1.68 +0.10", "Mg16 -0.002 2.118 2.125 +1.68 +0.10", "Mg17 0.001 -0.001 -4.241 +1.67 -0.14", "Mg18 4.245 -0.002 0.008 +1.67 -0.14", "Mg19 -0.002 4.246 0.004 +1.67 -0.14", "Mg20 -4.251 -0.002 0.002 +1.67 -0.15", "Mg21 -0.002 -4.251 0.005 +1.67 -0.14", "Mg22 -0.005 -0.002 4.253 +1.67 -0.15"]}, "references": {"Ge_Mg(+2)": "One Ge lies on a 6-fold site of Mg, with 6 O at 1.94 Å."}, "primitive_cell_Å": ["2.1019 -2.1019 0.0000", "-2.1019 0.0000 -2.1019", "2.1019 2.1019 0.0000"], "supercell_matrix": [[1, 4, 5], [-1, -2, 3], [3, -2, -1]], "nearest_image_Å": 12.6}, "run_times": ["r²SCAN relaxation in VASP, with core levels and a triplet's single point, 2 runs (160 atoms): 649 to 727 s each on 16 vCPUs (AMD EPYC).", "r²SCAN relaxation of the perfect cell in VASP, with core levels (160 atoms): 172 s on 16 vCPUs (AMD EPYC).", "r²SCAN single point in VASP, and its Bader charges in critic2, 3 runs (160 atoms): 252 to 423 s each on 16 vCPUs (AMD EPYC, Intel Xeon).", "r²SCAN single points without a core hole and with each, in VASP, from a semilocal warm-up, 4 runs (160 atoms): 284 to 780 s each on 16 vCPUs (AMD EPYC, Intel Xeon).", "HSE06 single point without a core hole, in VASP, from a semilocal warm-up, 3 runs (160 atoms): 725 to 946 s each on 16 vCPUs (AMD EPYC).", "HSE06 single point with a core hole, in VASP, from a semilocal warm-up, 6 runs (160 atoms): 479 to 960 s each on 16 vCPUs (AMD EPYC, Intel Xeon).", "PBEsol single points without a core hole and with each, in VASP, from a semilocal warm-up, 4 runs (160 atoms): 120 to 310 s each on 16 vCPUs (AMD EPYC, Intel Xeon).", "PBEsol single point without a core hole, in VASP, from a semilocal warm-up (160 atoms): 72 s on 16 vCPUs (AMD EPYC)."]}